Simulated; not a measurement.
{"formula": "Ba8Mg2Au", "space_group": "C2/m", "property": "magnetic moments under pressure", "method": {"name": "r²SCAN, from cells of slightly less and more volume with the shape and atoms relaxed, at 0 K", "program": "dft", "known_error": "In our tests of r²SCAN on three strongly magnetic metals, the net moment's fall with pressure was within 12% of the measured one in two of them, but three times too small in YFe₂, and in 29 crystals whose d ln m/d ln V was 1 or more, another meta-GGA found no magnetic order in half, and typically differed by a factor of two in the rest."}, "notes": ["The values leave out spin–orbit coupling.", "The remaining notes are on the crystal's structure and ground state.", "r²SCAN can give a metal moments that are too large, or that the real one lacks, and can choose the wrong order."], "values": {"log_moment_slope_with_log_volume": 0.77, "hydrostatic_bulk_modulus_GPa": 12.7}, "structure": {"cell": {"a": 21.944, "b": 6.192, "c": 8.197, "beta": 107.08}, "sites": [["Ba", "4i", 0.0911, 0, 0.4115], ["Ba", "4i", 0.1454, 0, 0.9501], ["Ba", "4i", 0.2889, 0, 0.709], ["Ba", "4i", 0.4782, 0, 0.2052], ["Mg", "4i", 0.3166, 0, 0.2781], ["Au", "2a", 0, 0, 0]], "relaxed_in": "r²SCAN", "starting_structure": "a calculated one from the Alexandria database"}, "ground_state": {"method": "r²SCAN", "program": "dft", "energy_above_hull_meV_per_atom": 37, "magnetic_order": "ferromagnetic", "kind_of_order_is_decided_in_this_method": false}, "notes_on_the_results": {"notes": ["With 2% less and more volume (steps of 0.02 in ln V), and the shape and atoms relaxed, in the same magnetic order, the pressure changes by +0.26 and −0.25 GPa, which is a bulk modulus of 12.7 GPa. Each 1% of volume changes a by 0.36%, b by 0.33% and c by 0.27%, and the angles too.", "The integral of the spin density's size, which is 0.38 μB per atom, changes by −1.63% when squeezed and by +1.43% when stretched, so d ln m/d ln V is 0.77. The net moment changes by +0.029 and −0.031 μB per formula unit."]}, "run_times": {"this_property": ["r²SCAN relaxation in a fixed cell, 7 runs (11 atoms, 200 k-points, spin-polarised): from 64 s (1 step) to 6.2 min (3 steps) on 16 vCPUs, summing to 21 min."]}}